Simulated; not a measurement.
{"formula": "Ag2ZnGeS4", "space_group": "I-4", "property": "point defect", "of": {"defect": "Ag vacancy", "site": ["Ag", "2c", 0, 0.5, 0.25]}, "method": {"name": "DD-RSH-CAM supercell at one k-point, with the atoms held where r²SCAN left them after a search in PBEsol, and corrected for its size", "program": "VASP 6.6.1, with our DFT code for the band gap and the permittivities, and pydefect 0.10.1 for the correction", "known_error": "This sort of defect wasn't checked systematically, but donors' levels deeper than 0.1 eV were 0.4 eV from measured ones on average, and anion vacancies' 0.2 eV."}, "notes": ["Charges from +1 to −1 were calculated, in a supercell of 48 atoms whose images lie 10.5 Å apart. There, at one mean-value k-point, away from Γ, VASP relaxed nine defect structures with PBEsol, and then, with r²SCAN, the best at each charge that the defect held. A relaxation stops, often at its first step in the second functional, once it is predicted to gain under 4 meV more in the first or 8 meV in the second, and that gain is counted. One that runs out of steps may have up to 50 meV left. The size correction (after Kumagai and Oba) uses a static permittivity of 9.1 to 9.2 by axis. Of two sites it is on the one that is lowest at a charge of −1, by 0.09 eV in PBEsol. Its other charges were started only there, and on another site its levels may differ.", "Only the nearest neighbours are listed, so longer bonds may be left out.", "The remaining notes are on the crystal's structure and ground state.", "r²SCAN puts Cu's and Ag's filled d levels too high, so such a compound's gap is typically 0.6 to 1.1 eV too narrow, and can close."], "caution": "Some of these results are doubtful; see the notes after them.", "values": {"host_band_gap_eV": 2.68, "stable_charges": [1, -1], "further_charges_may_be_stable": true, "transition_levels": [{"charges": "+1/-1", "above_valence_band_eV": 0.37, "below_conduction_band_eV": 2.31}]}, "structure": {"cell": {"a": 5.743, "c": 10.414}, "sites": [["Ag", "2a", 0, 0, 0], ["Ag", "2c", 0, 0.5, 0.25], ["Zn", "2b", 0, 0, 0.5], ["Ge", "2d", 0, 0.5, 0.75], ["S", "8g", 0.2101, 0.2598, 0.6275]], "relaxed_in": "r²SCAN", "starting_structure": "a calculated one from the Materials Project"}, "ground_state": {"method": "r²SCAN", "program": "our DFT code", "energy_above_hull_meV_per_atom": 0, "magnetic_order": "none"}, "notes_on_the_results": {"notes": ["VASP then ran DD-RSH-CAM on three of the defect's structures and on the perfect cell, with the atoms held. Those are the states that were stable in r²SCAN or might become so, and the hybrid hasn't tested any other charge. The valence-band top is the perfect cell's highest level, moved by r²SCAN's step from its k-point to the true top, and the gap of 2.7 eV is DD-RSH-CAM's by our DFT code. DD-RSH-CAM's share of exact exchange falls from 100% at short range to 15% at long range, which is the inverse of the crystal's electronic permittivity, and is half way between at 0.4 Å.", "As the Fermi level rises through the gap, the defect's charge goes from +1 to −1. (+1/−1) lies 0.37 eV above the valence-band top and 2.31 eV below the conduction-band bottom. It takes more than one electron at once (negative U), and there the charge 0 lies 0.25 eV higher by a hydrogen-like estimate.", "Counting from the valence-band top, the study from r²SCAN's energies, in HSE06's gap of 2.2 eV, has (0/−1) shallow, about 0.12 eV from the valence-band top by a hydrogen-like model.", "At a charge of −1, its 4 nearest S (at first 2.57 Å away) move about 0.1 Å inwards. At a charge of +1, one S atom nearby moves 1.1 Å, and then has 1 S at 2.08 Å and 1 Ge at 2.39 Å, while one other S atom moves 0.9 Å.", "In DD-RSH-CAM some of the charge is in a band at a charge of 0, so that state is left out.", "A charge of 0 came out stable in r²SCAN, and here its energy is only an estimate, so the level that skips it may be false."]}, "run_times": {"this_property": ["Our DFT code, r²SCAN DFPT permittivity and Born charges with their ground state (8 atoms, 128 k-points, further k-points of its own for the field's response): 32 s on 16 vCPUs (AMD EPYC).", "Our DFT code, RPA@r²SCAN dielectric matrix at one q-point with its ground state (8 atoms, 4 k-points, 717 empty bands, 150 eV screening cutoff): 10 s on 16 vCPUs (AMD EPYC).", "Our DFT code, DD-RSH-CAM single point (8 atoms, 5×5×5 k-mesh): 62 s on 16 vCPUs (AMD EPYC).", "Our DFT code, DD-RSH-CAM's screened stand-in single point with band energies (8 atoms, 5×5×5 k-mesh, bands at 2 k-points): 2.0 min on 16 vCPUs (AMD EPYC).", "Our DFT code, r²SCAN single point (8 atoms, 4×4×4 k-mesh): 9 s on 4 vCPUs (Intel Xeon Platinum 8375C).", "Our DFT code, HSE06 single point with band energies (8 atoms, 5×5×5 k-mesh, bands at 2 k-points): 73 s on 16 vCPUs (AMD EPYC).", "Our DFT code, r²SCAN single point with band energies (8 atoms, 5×5×5 k-mesh, bands at 4 k-points): 8 s on 4 vCPUs (AMD EPYC).", "Our DFT code, r²SCAN DFPT Γ-point phonons, permittivity and Born charges with their ground state (8 atoms, 128 k-points, further k-points of its own for the field's response): 2.9 min on 4 vCPUs (Intel Xeon Platinum 8375C).", "pydefect, finite-size charge corrections, 12 runs: 2 to 3 s each on 4 vCPUs, summing to 28 s.", "Its runs, timed or not, include those on the perfect crystal, and the semilocal search for the defect's structures."]}}